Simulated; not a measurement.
{"formula": "Ca2NiPd4Ge3", "space_group": "P-4m2", "property": "Bader charges", "method": {"name": "r²SCAN, with Bader's analysis of the density", "program": "our DFT code", "known_error": "In our tests on over 100 crystals, our DFT code's and VASP's mean charges of an element differed by 0.01 e in the median, and by about 0.3 e at most, in perchlorates, where our DFT code's match a calculation with all the electrons."}, "notes": ["Sites are numbered by element in the order of the structure's list, and are given only where an element's atoms differ by 0.05 e or more.", "A Bader charge is not an oxidation state: in a salt it's usually smaller, and in an alloy it also counts how the atoms share the space.", "Our own script averages the atoms' charges, and gives any maximum of the density on a bond between two like atoms of a non-metal or metalloid to those atoms.", "Electrons between the atoms, as in an electride, count as an atom's unless the density has a maximum there."], "caution": "The crystal's structure or ground state is in some doubt; see the notes after the results.", "values": {"mean_charges_e": {"Ca": 1.43, "Ni": -0.04, "Pd": -0.7, "Ge": -0.01}, "charges_of_unlike_sites_e": {"Pd1": -0.54, "Pd2": -0.53, "Pd3": -0.87}, "mean_basin_volumes_Å3": {"Ca": 13.6, "Ni": 14.8, "Pd": 20.9, "Ge": 18.4}}, "structure": {"cell": {"a": 4.135, "c": 10.562}, "sites": [["Ca", "2g", 0, 0.5, 0.241], ["Ni", "1a", 0, 0, 0], ["Pd", "1c", 0.5, 0.5, 0.5], ["Pd", "1d", 0, 0, 0.5], ["Pd", "2g", 0, 0.5, 0.8649], ["Ge", "1b", 0.5, 0.5, 0], ["Ge", "2g", 0, 0.5, 0.6345]], "relaxed_in": "r²SCAN", "starting_structure": "a calculated one from the Alexandria database"}, "ground_state": {"method": "r²SCAN", "program": "our DFT code", "energy_above_hull_meV_per_atom": 98, "magnetic_order": "antiferromagnetic", "kind_of_order_is_decided_in_this_method": false}, "notes_on_the_results": {"notes": ["The remaining notes are on the crystal's structure and ground state.", "The magnetic order is undecided, since the lowest states are too close to rank with confidence. Only some starts reach its moments, and DFT often gives such a metal moments that the real one lacks, so this one's may not be real."]}, "run_times": {"this_property": ["Our DFT code, r²SCAN single point with Bader charges (20 atoms, 288 k-points, spin-polarised): 94 s on 16 vCPUs (Intel Xeon)."]}}